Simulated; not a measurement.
{"formula": "C15H15NSe2", "space_group": "P-1", "property": "point defect", "of": {"defect": "H vacancy", "site_is_one_of": [["H", "2i", 0.0192, 0.2553, -0.0078], ["H", "2i", 0.05, 0.4705, 0.3788], ["H", "2i", 0.0568, 0.4372, 0.125], ["H", "2i", 0.0652, 0.0135, 0.6542], ["H", "2i", 0.1007, 0.7665, 0.5151], ["H", "2i", 0.1502, 0.0595, 0.0168], ["H", "2i", 0.1884, 0.9273, 0.4253], ["H", "2i", 0.2186, 0.5144, 0.5146], ["H", "2i", 0.2734, 0.6415, 1.0102], ["H", "2i", 0.3509, 0.1156, 0.7876], ["H", "2i", 0.3574, 0.9716, 0.1389], ["H", "2i", 0.4093, 0.3623, 0.4975], ["H", "2i", 0.4408, 0.6867, 0.8935], ["H", "2i", 0.469, 0.4074, 0.8931], ["H", "2i", 0.4893, 0.1259, 0.3842]]}, "method": {"name": "HSE06 supercell at one k-point, with the atoms held where r²SCAN+rVV10 left them after a search in PBEsol, and corrected for its size", "program": "VASP 6.6.1, with our DFT code for the band gap and the permittivities, our DFT code for the search for higher spins, and pydefect 0.10.1 for the correction"}, "notes": ["Charges from +3 to −1 were calculated, in a supercell of 132 atoms whose images lie 10.2 Å apart. There, at one mean-value k-point, away from Γ, VASP relaxed ten defect structures with PBEsol, and then, with r²SCAN+rVV10, the best at each charge that the defect held. A relaxation stops, often at its first step in the second functional, once it is predicted to gain under 4 meV more in the first or 8 meV in the second, and that gain is counted. One that runs out of steps may have up to 50 meV left. The size correction (after Kumagai and Oba) uses a static permittivity of 2.8 to 3.9 by axis. Of the 15 sites that H has, only three were calculated.", "The remaining notes are on the crystal's structure and ground state.", "In a crystal of molecules, the gap in r²SCAN+rVV10 was typically 35 to 45% narrower than by G₀W₀ in our tests."], "caution": "Some of these results are doubtful; see the notes after them.", "values": {"host_band_gap_eV": 3.8, "stable_charges": [1, 0, -1], "transition_levels": [{"charges": "+1/0", "above_valence_band_eV": null, "below_conduction_band_eV": null}, {"charges": "0/-1", "above_valence_band_eV": null, "below_conduction_band_eV": null}]}, "structure": {"cell": {"a": 8.255, "b": 8.909, "c": 9.431, "alpha": 100.81, "beta": 90.06, "gamma": 107.46}, "sites": [["C", "2i", 0.0309, 0.3075, 0.1074], ["C", "2i", 0.037, 0.25, 0.683], ["C", "2i", 0.1251, 0.7986, 0.4089], ["C", "2i", 0.1217, 0.14, 0.6998], ["C", "2i", 0.16, 0.2612, 0.1856], ["C", "2i", 0.1851, 0.4888, 0.3989], ["C", "2i", 0.2065, 0.1264, 0.1227], ["C", "2i", 0.2355, 0.349, 0.3225], ["C", "2i", 0.2478, 0.4597, 0.8199], ["C", "2i", 0.2799, 0.1973, 0.7749], ["C", "2i", 0.3037, 0.6325, 0.8963], ["C", "2i", 0.3242, 0.0767, 0.1917], ["C", "2i", 0.3453, 0.3595, 0.835], ["C", "2i", 0.3536, 0.2973, 0.3908], ["C", "2i", 0.398, 0.1625, 0.327], ["H", "2i", 0.0192, 0.2553, -0.0078], ["H", "2i", 0.05, 0.4705, 0.3788], ["H", "2i", 0.0568, 0.4372, 0.125], ["H", "2i", 0.0652, 0.0135, 0.6542], ["H", "2i", 0.1007, 0.7665, 0.5151], ["H", "2i", 0.1502, 0.0595, 0.0168], ["H", "2i", 0.1884, 0.9273, 0.4253], ["H", "2i", 0.2186, 0.5144, 0.5146], ["H", "2i", 0.2734, 0.6415, 1.0102], ["H", "2i", 0.3509, 0.1156, 0.7876], ["H", "2i", 0.3574, 0.9716, 0.1389], ["H", "2i", 0.4093, 0.3623, 0.4975], ["H", "2i", 0.4408, 0.6867, 0.8935], ["H", "2i", 0.469, 0.4074, 0.8931], ["H", "2i", 0.4893, 0.1259, 0.3842], ["N", "2i", 0.0992, 0.4052, 0.7436], ["Se", "2i", 0.1986, 0.7715, 0.8175], ["Se", "2i", 0.2927, 0.6931, 0.331]], "relaxed_in": "r²SCAN+rVV10", "starting_structure": "a measured one from the Crystallography Open Database"}, "ground_state": {"method": "r²SCAN+rVV10", "program": "our DFT code", "energy_above_hull_meV_per_atom": 176, "magnetic_order": "none"}, "notes_on_the_results": {"notes": ["VASP then ran HSE06 on three of the defect's structures and on the perfect cell, with the atoms held. Those are the states that were stable in r²SCAN or might become so, and the hybrid hasn't tested any other charge. The valence-band top is the perfect cell's highest level, moved by r²SCAN's step from its k-point to the true top, and the gap of 3.8 eV is HSE06's by our DFT code.", "As the Fermi level rises through the gap, the defect's charge goes from +1 to 0, then −1.", "At a charge of +1, its nearest C (at first 1.09 Å away) moves about 0.25 Å outwards. At a charge of 0, with one unpaired electron and 47% of the atoms' spin on one C, its nearest C (at first 1.09 Å away) moves about 0.35 Å outwards. At a charge of −1, its nearest C (at first 1.09 Å away) moves about 0.65 Å outwards.", "Where a closed shell's last filled and first empty orbitals lay close in energy and were at least partly localised, our DFT code relaxed it in r²SCAN+rVV10 both without spin and as a triplet. For the charge of +1, where they lay 0.48 eV apart, the triplet puts a hole into the valence band, and so isn't counted as a state of the defect; its total energy is 0.62 eV higher than the closed shell's. Our DFT code then ran HSE06 on both spins, each held at its own structure in r²SCAN+rVV10. In HSE06 the triplet at +1 puts a carrier into a band. At the closed shell's structure instead, the triplet puts a carrier into a band. No state with opposed spins and no net moment was sought.", "It didn't settle on every site, so a lower one may have been missed.", "HSE06 often makes so wide a gap too narrow, by a few tenths of an eV or, in the widest, by over 2 eV, so levels may lie further from one edge or both than is given, and one just inside the true gap may be missed.", "Separate calculations, on this crystal or similar ones, suggest that, at a charge of +1 or −1, the vacancy may have a lower structure than this search found, in which an atom of another element has left its own site for the empty one. So the values that this is estimated to change most aren't given, and others may be off by some tenths of an eV. The other values and notes are for the structures that were found, which may persist behind a barrier that wasn't calculated.", "At some charges this defect may have a lower structure than the one that is described here, on this site or another. So the values that this is likeliest to change aren't given, and the others are for the structures that were found."], "on_the_method": {"known_error": "This sort of defect wasn't checked systematically, but donors' levels deeper than 0.1 eV were 0.3 eV from measured ones on average, and anion vacancies' 0.5 eV."}}, "run_times": {"this_property": ["Our DFT code, r²SCAN single point, 2 runs (66 atoms): 17 s (18 k-points) and 37 s (64 k-points) on 16 vCPUs (Intel Xeon).", "Our DFT code, r²SCAN single point with band energies, 3 runs (66 atoms): from 22 s (18 k-points, bands at 31 k-points) to 30 s (36 k-points, bands at 4 k-points) on 16 vCPUs, summing to 77 s.", "Our DFT code, HSE06 single point with band energies (66 atoms, 18 k-points, bands at 5 k-points): 11 min on 32 vCPUs (Intel Xeon).", "Our DFT code, r²SCAN DFPT Γ-point phonons, permittivity and Born charges with their ground state (66 atoms, 18 k-points, further k-points of its own for the field's response): 5.4 min on 16 vCPUs (Intel Xeon).", "pydefect, finite-size charge corrections, 14 runs: 2 to 3 s each on 4 vCPUs, summing to 34 s.", "Our DFT code, r²SCAN+rVV10 relaxation of a supercell's atoms, to compare its spins, 2 runs (131 atoms, 1 k-point): 3.5 min (3 steps) and 17 min (spin-polarised, 8 steps) on 4 vCPUs (Intel Xeon).", "Our DFT code, HSE06 single point of a supercell, to compare its spins, 3 runs (131 atoms, 1 k-point): from 84 s to 17 min (spin-polarised) on 4 vCPUs (Intel Xeon), summing to 22 min.", "Its runs, timed or not, include those on the perfect crystal, and the semilocal search for the defect's structures."]}}